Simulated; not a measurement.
{"fragment": "SiF2", "formula": "SiF2", "face": "Ir(211)", "about": "Part of a network of reactions for the thermal atomic layer deposition of Ir on itself. The slab was cut from the crystal at rev-vdW-DF2's lattice (a = 3.859 Å), and is 8.5 Å thick, with its lowest 50% of atoms held. It has (111) terraces three atoms wide, between (100) steps. In rev-vdW-DF2's tests of this slab with Cl, CO and an adatom, a finer k-mesh than the energies' moved an energy of adsorption by up to 0.008 eV (0.4%), a wider cell (where the site was the same) by 0.009 eV (0.5%), and more held layers by 0.02 eV (1.2%), where the percentages are of those energies' mean size.", "method": "Plane-wave PAW DFT. rev-vdW-DF2 made the structures and vibrations, from starts that learned potentials proposed, and r²SCAN+rVV10, optB88-vdW and RPBE are single points on those structures. optB88-vdW is close kin to rev-vdW-DF2, so their agreement shows little, and RPBE has no dispersion, so it binds large fragments too weakly. A star marks what is adsorbed. Each fragment is alone in its cell on a clean face, where a film that grows is crowded and rough. Energies are electronic, with no zero-point energy unless they say so. The slab is Ir72, with its lowest 36 atoms held, in a cell of 1.09 nm² by 25 Å, with a dipole correction. Its k-mesh is 2×2 shifted for structures and 3×3 shifted for energies, which are extrapolated from a Gaussian smearing of 0.2 eV. Each energy had a search for lower electronic states. rev-vdW-DF2's also tested for a magnet, and the other methods have spin only where it found one. Free molecules and solids were relaxed in rev-vdW-DF2 too, in cells and meshes of their own, and each method has one cutoff for them and the slab. Atoms count as bonded within 1.22 times the sum of their covalent radii plus 0.1 Å, and hollows of different stacking aren't told apart. Wavenumbers are with the slab held still, so by the reduced mass the stretch of a bond to one of its atoms is too low, by up to about half where that atom is much the lighter.", "search": "The learned potential PET-MAD relaxed 112 starts, which were made by docking it at random sites. It then tried 64 changes to the lowest. Another learned potential relaxed 144 more starts. DFT relaxed 5 of the proposed structures.", "known_errors": ["Against 9 binding energies of H, O and small molecules on Ru, Rh and Ir, derived from measurements, the mean absolute error was 0.33 eV (29% of the mean size) in rev-vdW-DF2, 0.49 (43%) in r²SCAN+rVV10, 0.33 (29%) in optB88-vdW and 0.29 (25%) in RPBE. In rev-vdW-DF2, all of them were too strong. RPBE's error is mostly that of NH₃ and two alkanes, which it binds too weakly or not at all. In rev-vdW-DF2, 7 differences between them of over 0.2 eV (0.61 on average) were 25% off, and 100% had the right sign. So rev-vdW-DF2 missed our pass mark (0.2 eV and 25%, with differences under 50% off and 85% right in sign). Trends between faces are barely tested. No measured case had a halogen, a precursor or a large ligand, or was on Mo or a compound.", "A random 75 early fragments were searched again, about three times as hard and from another seed. In rev-vdW-DF2 that found a state over 0.1 eV lower (3% of a mean formation energy) in 6 of them, by at most 0.8 eV. The larger ones among them had had about 50 to 65 starts on PET-MAD, where later ones have 112."], "adsorption_energy_eV": {"reaction": "SiF2(g) → SiF2*", "rev-vdW-DF2": -3.37, "r²SCAN+rVV10": -3.99, "optB88-vdW": -3.32, "RPBE": -2.88, "range": "1.11 eV, 33% of their mean size (0.67 eV without RPBE)", "signs": "agree"}, "formation_energy_eV": {"reaction": "2 HF(g) + SiH4(g) → SiF2* + 3 H2(g)", "rev-vdW-DF2": -4.46, "r²SCAN+rVV10": -4.85, "optB88-vdW": -4.52, "RPBE": -3.76, "range": "1.09 eV, 25% of their mean size (0.39 eV without RPBE)", "signs": "agree"}, "desorption": {"about": "Whole, by detailed balance with an ideal gas, assuming that every collision sticks with no barrier, on 15 sites a nm². It may react sooner. The adsorbate's atoms vibrate harmonically on a rigid slab, with imaginary modes and those under 50 cm⁻¹ raised to that, which understates the entropy of what is loosely bound.", "°C": [200, 300, 400], "rev-vdW-DF2_zero_point_change_on_adsorbing_eV": 0.06, "free_energy_of_adsorption_at_10_Pa_eV": {"rev-vdW-DF2": [-2.06, -1.81, -1.56], "r²SCAN+rVV10": [-2.69, -2.44, -2.19], "optB88-vdW": [-2.02, -1.77, -1.52], "RPBE": [-1.57, -1.32, -1.07]}, "log10_rate_constant_per_s": {"rev-vdW-DF2": [-18.0, -12.0, -7.7], "r²SCAN+rVV10": [-24.7, -17.5, -12.4], "optB88-vdW": [-17.5, -11.6, -7.4], "RPBE": [-12.8, -7.6, -4.1], "range": [11.9, 9.9, 8.3], "range_without_RPBE": [7.2, 5.9, 5.0]}}, "in_rev-vdW-DF2": {"bonded": "Si to 2 Ir", "bonds_to_the_slab_Å": {"Si2–Ir(s)": [2.37, 2.37]}, "own_bonds_Å": {"F1–Si2": 1.6, "Si2–F3": 1.6}, "bader_charge_e": 0.55, "bader_charges_e": {"F1": -0.86, "Si2": 2.25, "F3": -0.84}, "work_function_eV": {"clean": 5.53, "with_it": 5.94}, "d_band_centre_of_the_bonded_atoms_when_clean_eV": -1.9, "largest_move_of_a_slab_atom_Å": 0.03, "wavenumbers_cm-1": "44 90 111 162 210 253 383 834 867", "poses_and_their_eV_above_it_on_the_structures_mesh": [["Si to 2 Ir", 0.0], ["Si to 2 Ir", 0.03], ["Si to 4 Ir", 0.29], ["Si to 3 Ir", 0.45]], "structure_Å": "F1 0.00 0.00 2.04; Si2 -0.99 -1.21 1.70; F3 -1.42 -1.74 3.15; Ir(s) -0.53 -2.82 0.03; Ir(s) -2.66 -1.09 0.03"}, "run_times": ["a search for a fragment's poses with the learned potential PET-MAD (75 atoms): 453 s on 16 vCPUs (Intel Xeon).", "relaxations with a learned potential, and not DFT (75 atoms): 23 s on one shared H100.", "rev-vdW-DF2 relaxation of a slab, 6 runs (72 to 75 atoms): 37 to 436 s each on 16 vCPUs (AMD EPYC, Intel Xeon).", "rev-vdW-DF2 single point on a slab, with a search for lower electronic states, 3 runs (72 to 75 atoms): 23 to 421 s each on 16 vCPUs (AMD EPYC).", "r²SCAN+rVV10 single point on a slab, with a search for lower electronic states, 2 runs (72 to 75 atoms): 120 to 273 s each on 16 vCPUs (AMD EPYC, Intel Xeon).", "optB88-vdW single point on a slab, with a search for lower electronic states, 2 runs (72 to 75 atoms): 48 s each on 16 vCPUs (AMD EPYC).", "RPBE single point on a slab, with a search for lower electronic states, 2 runs (72 to 75 atoms): 37 to 173 s each on 16 vCPUs (AMD EPYC, Intel Xeon).", "rev-vdW-DF2 force constants of an adsorbate by finite differences in the DFT code (75 atoms): 369 s on 16 vCPUs (AMD EPYC)."]}